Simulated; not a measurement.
{"material": "amorphous SiO₂/largely crystalline HfO₂ with an oxide layer of 50% Ca and 50% Ta", "family": "dipole layers between amorphous silica and largely crystalline hafnia", "design": {"dopant": "Ta", "codopant": "Ca", "share": 50}, "added_cations_1e14_per_cm2": {"Ca": 3.63, "Ta": 3.63}, "method": "Learned potentials made this structure. NEP89 quenched the two films, and PET-MAD relaxed them, and then, with every mass set to 25 u, melted the middle of the stack at 5000 K, held it at 3200 K for 4.5 ps, cooled it to 1400 K in 9 ps and then to 100 K, and relaxed it. r²SCAN at 500 eV (PAW, Γ point, dipole correction) then relaxed it for up to 12 steps, towards 0.12 eV/Å. Atoms tagged 0 stayed where the potentials put them, and those tagged 2 moved as one body. The undoped stacks' and crystalline oxides' values were calculated beforehand in the DFT code, with the same PAW files. A threshold shift is the vacuum step of a blank, which is the same stack with a layer of HfO₂, less this stack's.", "check_against_measurements": "This method missed its check: for six elements, differences between mean shifts were 0.32 V off, where 0.25 was allowed and predicting no change gives 0.44. That supports a large change's direction, and not its size. The other quantities are unchecked. No measured shift was compared for Ca.", "limits": "There is no silicon channel, gate metal or fixed charge, and the layer was put at the interface by hand. The potentials have no explicit long-range electrostatics. PET-MAD's energies favour large dipoles more than r²SCAN's do, so it probably exaggerates differences between layers. The slab's free faces can set its gap. The melt's height is fixed by an assumed volume for each oxide, which the added thickness mostly repeats.", "note": "This is one small glass. Its step scatters from glass to glass by 0.6 to 1.2 V, depending on the layer, so only the mean of many is a prediction. A state's shares are as the DFT code divides it among the atoms, and another division would give other shares.", "zero_of_the_shifts": "The blank only adds HfO₂ to HfO₂, which should shift nothing, yet its vacuum step lies 0.26 ± 0.05 V from that of the stack with no layer, for an unknown cause. So the zero of these shifts is unsure by about that much, and those from the blank were mostly more negative than the measured ones.", "threshold_shift_of_all_cells_V": {"mean": -0.554, "standard_error": 0.076, "cells": 128, "mean_from_the_stack_with_no_layer": -0.289}, "r2SCAN": {"vacuum_step_hafnia_less_silica_eV": -0.318, "slab_gap_eV": 3.866, "highest_filled_state_shares": {"Si": 0.0, "O": 0.96, "Hf": 0.03, "Ca": 0.0, "Ta": 0.01}, "lowest_empty_state_shares": {"Si": 0.01, "O": 0.37, "Hf": 0.03, "Ca": 0.01, "Ta": 0.58}, "threshold_shift_V": -1.548, "largest_force_left_eV_per_angstrom": 0.603, "dopants": {"Ca": {"effective_coordination_number": 4.35, "oxygen_bond_angstrom": 2.32, "share_of_its_oxygens_on_Si": 0.71, "share_of_its_oxygens_on_Hf": 0.29}, "Ta": {"effective_coordination_number": 5.02, "oxygen_bond_angstrom": 1.941, "share_of_its_oxygens_on_Si": 0.42, "share_of_its_oxygens_on_Hf": 0.47}}, "Si_O_Si_bridges": 41, "oxygens_on_one_Si": 14, "O_O_bonds": 0}, "structure_from_the_learned_potentials": {"cell_angstrom": [10.5, 10.5, 29.0], "elements": "Si O O O O Si O Si O O O O O O O O Si O O O O Si Si O Si Si Si Si O O O O O O O O O Si O O O Si Si O O O Si O Si Si Si Si O O Si O O O O O O O Si Si O O Si Si O Si O O O O O O O Hf O O O O O O Hf Hf Hf Hf Hf Hf Hf O O Hf Hf Hf Hf Hf Hf Hf Hf Hf Hf O O O O O Hf O O O Hf O O Hf O O O O O O O O O O O O O Hf O O Hf O O O O O Hf O O O O O O O O O O O O O Ca Ca Ca Ta O Ca Ta O Ta O O O Ta O", "tags": "0000011001100101111111111000100010000001101111100111010010010100111111102211121211121211122221211111122122122111212211122212221222112222111221121111111111111111111111", "positions_angstrom": [[9.438, 1.567, 7.251], [3.667, 6.087, 7.411], [10.252, 8.343, 5.631], [7.912, 2.169, 7.404], [0.241, 3.894, 8.532], [0.984, 8.192, 11.817], [7.346, 0.791, 18.128], [0.986, 3.529, 7.159], [6.335, 0.138, 7.166], [6.234, 5.758, 11.539], [4.519, 0.096, 10.848], [3.45, 8.221, 8.934], [4.907, 9.695, 5.274], [1.705, 2.492, 10.288], [9.073, 8.654, 8.13], [3.018, 4.742, 9.982], [1.162, 5.299, 13.34], [7.118, 0.897, 11.133], [0.306, 4.769, 10.777], [1.007, 1.311, 13.664], [2.525, 8.731, 11.464], [6.298, 7.076, 10.556], [7.455, 0.449, 12.668], [1.09, 6.79, 12.59], [9.746, 4.74, 9.512], [6.342, 1.71, 7.521], [2.511, 9.424, 8.344], [1.383, 8.343, 5.834], [0.336, 9.324, 12.813], [2.467, 2.821, 7.282], [5.47, 8.047, 7.214], [5.261, 2.635, 6.705], [6.451, 1.317, 13.609], [9.355, 0.16, 6.471], [1.267, 4.969, 6.485], [10.402, 2.577, 6.395], [9.43, 6.233, 8.871], [3.481, 10.419, 5.686], [10.253, 1.352, 8.645], [1.821, 10.429, 9.394], [5.558, 6.441, 9.216], [2.72, 5.62, 6.164], [2.219, 1.491, 14.788], [8.432, 4.059, 10.076], [5.768, 1.871, 9.099], [5.206, 8.114, 11.086], [1.843, 4.082, 10.798], [7.583, 8.795, 5.886], [6.082, 9.27, 6.35], [5.599, 1.346, 10.691], [4.088, 9.196, 11.583], [9.228, 7.71, 9.464], [2.229, 6.995, 5.4], [0.055, 0.815, 11.172], [9.071, 9.065, 6.542], [2.196, 9.582, 5.116], [2.05, 4.258, 12.414], [1.453, 8.596, 7.44], [3.56, 4.339, 5.498], [7.763, 7.676, 10.262], [3.37, 10.364, 7.326], [10.46, 8.111, 10.492], [4.518, 7.212, 8.223], [3.714, 2.834, 6.185], [9.029, 1.061, 16.412], [8.984, 0.858, 13.09], [0.035, 0.409, 12.739], [6.189, 5.36, 13.146], [4.444, 9.235, 13.182], [0.867, 1.191, 9.828], [5.147, 2.618, 11.565], [3.457, 1.497, 5.255], [0.276, 9.764, 21.858], [3.78, 1.99, 22.066], [1.866, 5.427, 14.793], [8.939, 0.648, 20.019], [5.098, 0.357, 16.75], [7.279, 0.518, 23.447], [5.561, 3.398, 20.151], [7.275, 9.764, 21.86], [5.598, 2.865, 15.817], [5.536, 5.881, 20.085], [2.003, 3.372, 20.086], [5.527, 6.924, 23.878], [7.291, 4.691, 19.709], [3.778, 0.516, 23.445], [9.016, 2.05, 18.505], [7.137, 10.062, 19.814], [1.96, 7.42, 18.441], [2.027, 8.355, 22.342], [9.028, 3.108, 22.362], [9.026, 4.482, 23.832], [2.029, 1.668, 23.882], [9.074, 7.414, 18.48], [5.528, 8.354, 22.342], [0.28, 10.089, 19.822], [1.895, 2.07, 18.384], [5.596, 2.054, 17.874], [5.582, 7.266, 18.681], [3.854, 4.594, 19.663], [3.661, 10.07, 19.798], [7.277, 5.774, 23.457], [3.777, 5.775, 23.456], [5.586, 8.631, 20.27], [9.027, 6.923, 23.878], [5.526, 9.729, 23.809], [7.286, 6.231, 18.195], [2.025, 4.482, 23.831], [5.528, 3.106, 22.363], [3.548, 2.156, 14.067], [3.806, 3.034, 18.2], [2.021, 0.758, 20.118], [0.277, 5.774, 23.455], [4.038, 5.992, 17.999], [3.775, 4.514, 21.877], [0.278, 0.518, 23.445], [5.338, 0.698, 19.568], [1.758, 2.33, 16.093], [8.899, 8.608, 20.162], [0.276, 4.516, 21.876], [5.527, 4.483, 23.831], [7.278, 4.516, 21.876], [2.109, 8.621, 20.205], [0.278, 1.993, 22.067], [9.03, 9.727, 23.81], [2.026, 6.924, 23.876], [0.335, 8.622, 18.494], [3.778, 7.238, 22.061], [0.276, 7.237, 22.059], [9.028, 8.353, 22.343], [9.078, 5.861, 19.915], [9.031, 3.346, 20.167], [2.029, 3.107, 22.362], [9.028, 1.666, 23.884], [7.277, 7.237, 22.059], [7.279, 1.992, 22.068], [0.189, 3.443, 18.104], [7.3, 3.313, 18.15], [0.307, 4.792, 19.676], [5.53, 1.667, 23.884], [2.028, 9.729, 23.811], [2.107, 5.851, 19.782], [9.11, 8.542, 16.665], [3.773, 9.763, 21.857], [7.12, 8.813, 18.185], [2.449, 7.985, 16.541], [6.528, 6.786, 13.871], [7.026, 9.718, 15.158], [2.66, 10.472, 15.17], [0.226, 0.932, 18.321], [7.062, 4.024, 13.367], [7.176, 9.362, 12.725], [5.073, 4.185, 9.943], [3.694, 6.17, 15.673], [8.988, 3.503, 12.197], [8.04, 10.03, 16.669], [2.834, 0.257, 17.898], [0.346, 4.182, 15.89], [5.321, 2.818, 14.023], [3.99, 8.62, 18.355], [5.993, 8.59, 14.084], [0.269, 6.165, 18.004], [10.22, 4.624, 13.678], [4.925, 8.244, 15.657], [3.631, 9.612, 16.542], [4.793, 4.811, 13.783]]}, "structure_after_r2SCAN": {"cell_angstrom": [10.5, 10.5, 29.0], "elements": "Si O O O O Si O Si O O O O O O O O Si O O O O Si Si O Si Si Si Si O O O O O O O O O Si O O O Si Si O O O Si O Si Si Si Si O O Si O O O O O O O Si Si O O Si Si O Si O O O O O O O Hf O O O O O O Hf Hf Hf Hf Hf Hf Hf O O Hf Hf Hf Hf Hf Hf Hf Hf Hf Hf O O O O O Hf O O O Hf O O Hf O O O O O O O O O O O O O Hf O O Hf O O O O O Hf O O O O O O O O O O O O O Ca Ca Ca Ta O Ca Ta O Ta O O O Ta O", "tags": "0000011001100101111111111000100010000001101111100111010010010100111111102211121211121211122221211111122122122111212211122212221222112222111221121111111111111111111111", "positions_angstrom": [[9.438, 1.567, 7.251], [3.667, 6.087, 7.411], [10.252, 8.343, 5.631], [7.912, 2.169, 7.404], [0.241, 3.894, 8.532], [0.996, 8.166, 11.785], [7.337, 0.76, 18.174], [0.986, 3.529, 7.159], [6.335, 0.138, 7.166], [6.275, 5.601, 11.433], [4.622, -0.033, 10.708], [3.45, 8.221, 8.934], [4.907, 9.695, 5.274], [1.696, 2.478, 10.277], [9.073, 8.654, 8.13], [2.998, 4.72, 9.896], [1.203, 5.278, 13.291], [7.164, 0.991, 11.063], [0.319, 4.767, 10.76], [1.006, 1.236, 13.643], [2.531, 8.72, 11.421], [6.296, 6.987, 10.553], [7.452, 0.4, 12.565], [1.125, 6.76, 12.534], [9.748, 4.741, 9.509], [6.342, 1.71, 7.521], [2.511, 9.424, 8.344], [1.383, 8.343, 5.834], [0.339, 9.271, 12.793], [2.467, 2.821, 7.282], [5.47, 8.047, 7.214], [5.261, 2.635, 6.705], [6.412, 1.19, 13.535], [9.355, 0.16, 6.471], [1.267, 4.969, 6.485], [10.402, 2.577, 6.395], [9.43, 6.233, 8.871], [3.481, 10.419, 5.686], [10.253, 1.352, 8.645], [1.822, 10.427, 9.39], [5.542, 6.426, 9.202], [2.72, 5.62, 6.164], [2.251, 1.443, 14.715], [8.452, 4.036, 10.071], [5.752, 1.867, 9.067], [5.174, 7.925, 11.24], [1.847, 4.072, 10.756], [7.583, 8.795, 5.886], [6.082, 9.27, 6.35], [5.609, 1.304, 10.641], [4.1, 9.159, 11.556], [9.214, 7.704, 9.459], [2.229, 6.995, 5.4], [0.054, 0.785, 11.164], [9.071, 9.065, 6.542], [2.196, 9.582, 5.116], [2.095, 4.253, 12.358], [1.453, 8.596, 7.44], [3.56, 4.339, 5.498], [7.733, 7.636, 10.229], [3.37, 10.364, 7.326], [10.447, 8.102, 10.478], [4.518, 7.212, 8.223], [3.714, 2.834, 6.185], [8.786, 0.99, 16.321], [8.967, 0.78, 13.054], [0.022, 0.348, 12.725], [6.273, 5.223, 13.051], [4.461, 9.339, 13.124], [0.862, 1.178, 9.826], [5.072, 2.541, 11.504], [3.457, 1.497, 5.255], [0.322, 9.588, 21.695], [3.827, 1.814, 21.903], [1.931, 5.415, 14.726], [9.049, 0.481, 19.85], [5.569, 0.011, 16.576], [7.325, 0.342, 23.284], [5.62, 3.202, 19.91], [7.321, 9.588, 21.697], [5.549, 2.696, 15.773], [5.579, 5.703, 19.921], [2.042, 3.214, 19.948], [5.573, 6.748, 23.715], [7.367, 4.574, 19.54], [3.825, 0.34, 23.282], [9.096, 1.87, 18.32], [7.178, 9.92, 19.704], [2.046, 7.274, 18.261], [2.074, 8.179, 22.179], [9.074, 2.932, 22.199], [9.072, 4.306, 23.668], [2.075, 1.492, 23.719], [9.152, 7.309, 18.265], [5.574, 8.178, 22.179], [0.322, 9.927, 19.63], [1.966, 1.95, 18.212], [5.656, 2.015, 17.927], [5.623, 7.145, 18.556], [3.866, 4.489, 19.514], [3.719, 9.935, 19.653], [7.323, 5.598, 23.294], [3.823, 5.599, 23.293], [5.594, 8.468, 20.145], [9.073, 6.747, 23.714], [5.572, 9.553, 23.646], [7.331, 6.146, 18.047], [2.072, 4.306, 23.668], [5.575, 2.93, 22.2], [3.527, 2.131, 13.939], [3.83, 3.029, 18.055], [2.06, 0.576, 19.889], [0.323, 5.598, 23.292], [4.022, 5.941, 17.862], [3.822, 4.338, 21.714], [0.324, 0.342, 23.282], [5.369, 0.563, 19.525], [1.793, 2.294, 16.005], [8.952, 8.452, 19.964], [0.323, 4.34, 21.713], [5.573, 4.307, 23.668], [7.324, 4.34, 21.713], [2.183, 8.44, 20.02], [0.324, 1.817, 21.904], [9.076, 9.551, 23.647], [2.072, 6.748, 23.713], [0.425, 8.468, 18.281], [3.824, 7.062, 21.898], [0.323, 7.061, 21.896], [9.074, 8.177, 22.18], [9.14, 5.727, 19.73], [9.066, 3.198, 20.005], [2.076, 2.931, 22.199], [9.075, 1.49, 23.721], [7.323, 7.061, 21.896], [7.326, 1.816, 21.905], [0.232, 3.307, 17.972], [7.344, 3.24, 17.977], [0.332, 4.631, 19.536], [5.577, 1.491, 23.722], [2.075, 9.553, 23.648], [2.12, 5.706, 19.608], [8.92, 8.601, 16.662], [3.819, 9.587, 21.694], [6.974, 8.738, 18.089], [2.589, 7.957, 16.357], [6.67, 6.661, 13.693], [7.258, 9.444, 14.78], [2.799, 10.462, 15.108], [0.316, 0.772, 18.09], [7.112, 3.872, 13.28], [7.132, 9.333, 12.387], [5.046, 4.132, 9.91], [3.805, 6.102, 15.517], [9.067, 3.423, 12.168], [7.689, 10.006, 16.554], [3.228, 0.345, 17.699], [0.382, 4.3, 15.893], [5.325, 2.712, 13.979], [4.056, 8.537, 18.182], [6.059, 8.469, 13.793], [0.32, 6.015, 17.764], [10.267, 4.607, 13.64], [5.024, 8.146, 15.405], [3.812, 9.496, 16.379], [4.87, 4.723, 13.715]]}, "run_times": ["melt and quench of 2 cells with the learned potential PET-MAD, 64 runs (166 atoms): 2,098 to 5,606 s each on 4 vCPUs (AMD EPYC, Intel Xeon).", "r²SCAN relaxation, 128 runs (166 atoms): 123 to 838 s each on 16 vCPUs (AMD EPYC, Intel Xeon).", "HSE06 single point, 4 runs (166 atoms): 647 to 908 s each on 16 vCPUs (AMD EPYC, Intel Xeon)."]}